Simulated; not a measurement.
{"formula": "C15H17N3O2", "space_group": "P2_1", "property": "effective masses", "method": {"name": "r²SCAN+rVV10 without spin–orbit coupling or phonons, as the bare bands' conductivity masses, averaged over each edge's carriers at 300 K", "program": "The DFT code and BoltzTraP2 26.3.1"}, "notes": ["A carrier's mass is the harmonic mean over directions.", "The distance to the next band is the least at one k-point, among the states within 0.1 eV of the edge.", "A density-of-states mass gives the effective density of states at 300 K, and can lie under the conductivity mass where a band isn't parabolic.", "Values are capped at 50 mₑ. A heavier mass is only rough, and the interpolation's noise can make it far too light.", "Coordinates of k are in the reciprocal axes of the conventional cell.", "The remaining notes are on the crystal's structure and ground state.", "In a crystal of molecules, the gap in r²SCAN+rVV10 was typically 35 to 45% narrower than by G₀W₀ in our tests."], "caution": "Some of these results are doubtful; see the notes after them.", "values": {"electron_mass_mₑ": 2.8, "electron_masses_by_direction_mₑ": {"at 12° from the normal to the bc plane": 2.0, "along b": 3.3, "at 12° from c": 3.5}, "electron_density_of_states_mass_mₑ": 2.5, "effective_density_of_conduction_states_at_300_K_per_cm3": 1e+20, "conduction_bottom_at": "zone-boundary point k = (0.5, 0, −0.5)", "distance_to_the_next_conduction_band_eV": 0.04, "hole_mass_mₑ": 14, "hole_masses_by_direction_mₑ": {"along b": 9.7, "at 3° from [10−1]": 10, "at 19° from [101]": "over 50"}, "hole_density_of_states_mass_mₑ": 12, "effective_density_of_valence_states_at_300_K_per_cm3": 1.1e+21, "valence_top_at": "near k = (0.26, 0, 0.3)", "distance_to_the_next_valence_band_eV": 0.0}, "structure": {"cell": {"a": 6.821, "b": 10.119, "c": 9.127, "beta": 94.59}, "sites": [["C", "2a", 0.009, 0, 0.2012], ["C", "2a", 0.0156, 0.921, 0.3261], ["C", "2a", 0.0531, 0.4688, 0.5445], ["C", "2a", 0.0694, 0.6273, 0.7969], ["C", "2a", 0.0845, 0.7118, 0.9341], ["C", "2a", 0.1265, 0.5966, 0.5403], ["C", "2a", 0.1354, 0.6748, 0.6662], ["C", "2a", 0.1318, 0.1452, 0.8794], ["C", "2a", 0.2531, 0.308, 0.0667], ["C", "2a", 0.3854, 0.3649, 0.9582], ["C", "2a", 0.3811, 0.2382, 0.1885], ["C", "2a", 0.3807, 0.0845, 0.7073], ["C", "2a", 0.396, 0.1514, 0.5594], ["C", "2a", 0.4942, 0.3443, 0.7145], ["C", "2a", 0.4927, 0.2826, 0.5851], ["H", "2a", 0.0493, 0.4077, 0.4467], ["H", "2a", 0.0652, 0.9633, 0.101], ["H", "2a", 0.0745, 0.8217, 0.3221], ["H", "2a", 0.1332, 0.8114, 0.9071], ["H", "2a", 0.1756, 0.6348, 0.4385], ["H", "2a", 0.193, 0.6685, 0.0148], ["H", "2a", 0.1926, 0.7747, 0.6632], ["H", "2a", 0.18, 0.3932, 0.112], ["H", "2a", 0.2486, 0.1619, 0.5036], ["H", "2a", 0.2918, 0.207, 0.2757], ["H", "2a", 0.2832, -0.0006, 0.6997], ["H", "2a", 0.4539, 0.1521, 0.1456], ["H", "2a", 0.4331, 0.83, 0.5014], ["H", "2a", 0.4337, 0.9374, 0.2596], ["H", "2a", 0.4919, 0.3077, 0.2341], ["H", "2a", 0.474, 0.5543, 0.2445], ["H", "2a", 0.4808, 0.0894, 0.4893], ["O", "2a", 0.0241, 0.0522, 0.8373], ["O", "2a", 0.4768, 0.4679, 0.9821], ["N", "2a", 0.0987, 0.2248, 0.9948], ["N", "2a", 0.2953, 0.1755, 0.8076], ["N", "2a", 0.3982, 0.2942, 0.832]], "relaxed_in": "r²SCAN+rVV10", "starting_structure": "a measured one from the Crystallography Open Database"}, "ground_state": {"method": "r²SCAN+rVV10", "program": "dft", "energy_above_hull_meV_per_atom": 201, "magnetic_order": "none"}, "notes_on_the_results": {"notes": ["The valence band comes within 0.02 eV of its top at the zone-boundary point k = (0.5, 0, −0.5) too.", "Holes, whose edge lies at a point near k = (0.26, 0, 0.3): 9.72 mₑ along b, 9.96 at 3° from [10−1] and 100 at 19° from [101], with a harmonic mean of 14.1. Their band comes within 0.02 eV of that edge at the zone-boundary point k = (0.5, 0, −0.5), where the gap counts as direct. Their density-of-states mass, with all bands and valleys, is 12.2 mₑ. At the edge's own wavevector, the next band lies 0.14 eV lower. Among the states within 0.1 eV of the edge, that vertical distance falls to zero.", "The remaining notes are on the crystal's structure and ground state.", "Its volume ends 6% smaller than in the measured structure from which it began. The calculation leaves out thermal and zero-point expansion."], "on_the_method": {"known_error": "We have no test on crystals of molecules or on bands as narrow as its holes', whose masses depend strongly on the functional, and whose real carriers often hop as small polarons."}}, "run_times": {"this_property": ["r²SCAN+rVV10 single point with band energies, 6 runs (74 atoms, 20 k-points): from 11 s (bands at 1 k-point) to 2.8 min (bands at 320 k-points) on 16 vCPUs, summing to 7.8 min.", "BoltzTraP2, band interpolation and Boltzmann transport (74 atoms, 5 bands, 305 irreducible k-points): 4 s on 4 vCPUs (AMD EPYC).", "Together these used 2.1 vCPU-hours."]}}